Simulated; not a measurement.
{"formula": "CaMg6NiO8", "space_group": "P4/mmm", "property": "phonon spectrum", "method": {"name": "harmonic phonons by finite displacements in r²SCAN+U", "program": "The DFT code for the forces and phonopy 4.13 for the interpolation, with our own scripts for the force constants and sums", "known_error": "In our tests of r²SCAN on magnetic insulators, mostly with a U, the highest optical frequency at Γ, without any longitudinal shift, was typically 1% from the measured one and at worst 35% (17 crystals), and the entropy, which lacks the spins' part, up to 22% too low (4)."}, "notes": ["The force constants are from frozen waves at 6 distinct wavevectors, on a superlattice that is at least 8 Å across.", "The LO–TO splitting is from Born charges and ε∞ found by perturbation theory with PBEsol+U, on the crystal as relaxed in PBEsol+U, with a U of 6.2 eV on Ni, so the longitudinal modes and the highest frequency are less sure than the rest.", "The optical frequencies at Γ are without the shift of the longitudinal modes.", "On a superlattice under 10 Å across the displacements may be off by 5% or more, since it has few of the long waves on which they rest.", "The sums over the modes are given whether or not the crystal survives to each temperature, and leave out anharmonicity, thermal expansion and the spins' part.", "An instability between the calculated wavevectors could be missed, as could a weak one to a uniform strain.", "The Debye temperature is that of a Debye spectrum with the same mean frequency, and can lie far from the usual one, which rests on the sound waves.", "The dispersion's lines are in the reciprocal axes of the conventional cell, and run from Γ up to the wave that doubles the primitive cell. A point with * is interpolated, which is least sure for the lowest branches, and can make a real mode imaginary. At ζ = 0 the longitudinal modes have their shift for that direction. On a superlattice under 10 Å across, a low mode with * can be off by half or more, as one was in our test of HfVGe.", "The remaining notes are on the crystal's structure and ground state.", "In our tests on oxides of divalent Mn or Ni, the gap in r²SCAN with a U was mostly too narrow, by up to 1.8 eV.", "r²SCAN+U can choose the wrong magnetic order, or give one to a crystal that really has none."], "values": {"has_imaginary_modes": false, "highest_frequency_cm-1": 716, "optical_frequencies_at_gamma_cm-1": [169, 169, 188, 208, 208, 219, 219, 263, 263, 277, 285, 301, 301, 312, 313, 313, 315, 326, 326, 327, 332, 332, 332, 345, 345, 360, 366, 366, 374, 374, 396, 406, 406, 435, 448, 448, 459, 477, 508, 508, 575, 590, 643, 646, 646], "highest_longitudinal_frequency_at_gamma_cm-1": 706, "frequencies_at_zone_boundary_cm-1": {"Z": [103, 103, 110, 110, 146, 173, 216, 216, 231, 232, 232, 263, 263, 293, 293, 294, 300, 309, 309, 321, 321, 322, 332, 344, 344, 351, 351, 354, 362, 362, 374, 374, 396, 396, 402, 425, 455, 455, 461, 475, 495, 507, 507, 581, 646, 646, 659, 714], "R": [166, 181, 185, 191, 195, 203, 236, 245, 248, 259, 260, 274, 279, 282, 292, 299, 314, 319, 320, 323, 325, 327, 329, 341, 344, 347, 359, 367, 378, 381, 387, 394, 408, 411, 412, 413, 435, 453, 456, 504, 505, 545, 575, 575, 584, 618, 641, 686], "X": [169, 170, 170, 183, 199, 211, 238, 240, 252, 259, 268, 269, 272, 288, 293, 300, 301, 308, 311, 312, 333, 334, 336, 344, 346, 355, 371, 380, 380, 388, 395, 396, 399, 402, 403, 415, 437, 442, 456, 508, 535, 552, 558, 573, 581, 609, 641, 678], "M": [196, 197, 197, 208, 227, 227, 231, 231, 232, 240, 260, 261, 261, 263, 263, 272, 298, 298, 305, 307, 307, 312, 312, 313, 322, 342, 365, 375, 375, 378, 408, 411, 411, 472, 474, 474, 487, 518, 520, 538, 538, 543, 543, 548, 571, 589, 603, 702], "A": [196, 196, 196, 215, 221, 222, 225, 225, 233, 238, 259, 264, 264, 264, 280, 280, 283, 283, 304, 304, 309, 309, 313, 323, 342, 346, 347, 392, 392, 407, 415, 426, 426, 436, 436, 459, 469, 478, 536, 543, 543, 548, 548, 551, 569, 600, 603, 707]}, "dispersion_cm-1": {"(ζ, 0, 0)": {"ζ = 0": [0, 0, 0, 169, 169, 188, 208, 208, 219, 219, 263, 264, 277, 285, 301, 303, 311, 313, 315, 323, 326, 327, 332, 332, 332, 345, 345, 360, 365, 366, 374, 374, 396, 406, 406, 435, 448, 448, 459, 477, 507, 508, 547, 575, 591, 643, 646, 706], "ζ = 1/4*": [102, 105, 152, 180, 189, 196, 208, 215, 244, 254, 277, 277, 281, 284, 292, 300, 301, 304, 315, 317, 319, 325, 332, 341, 355, 355, 358, 358, 372, 380, 380, 387, 399, 401, 407, 423, 432, 438, 491, 492, 502, 524, 549, 575, 584, 630, 643, 698], "ζ = 1/2": [169, 170, 170, 183, 199, 211, 238, 240, 252, 259, 268, 269, 272, 288, 293, 300, 301, 308, 311, 312, 333, 334, 336, 344, 346, 355, 371, 380, 380, 388, 395, 396, 399, 402, 403, 415, 437, 442, 456, 508, 535, 552, 558, 573, 581, 609, 641, 678]}, "(ζ, ζ, 0)": {"ζ = 0": [0, 0, 0, 169, 169, 188, 208, 208, 219, 219, 263, 264, 277, 285, 301, 303, 311, 313, 315, 323, 326, 327, 332, 332, 332, 345, 345, 360, 365, 366, 374, 374, 396, 406, 406, 435, 448, 448, 459, 477, 507, 508, 547, 575, 591, 643, 646, 706], "ζ = 1/4*": [123, 150, 189, 190, 191, 213, 233, 240, 248, 252, 258, 266, 275, 283, 289, 291, 292, 293, 301, 315, 323, 330, 342, 344, 348, 355, 358, 366, 373, 384, 384, 392, 405, 418, 423, 432, 438, 456, 484, 515, 518, 526, 552, 573, 581, 622, 627, 704], "ζ = 1/2": [196, 197, 197, 208, 227, 227, 231, 231, 232, 240, 260, 261, 261, 263, 263, 272, 298, 298, 305, 307, 307, 312, 312, 313, 322, 342, 365, 375, 375, 378, 408, 411, 411, 472, 474, 474, 487, 518, 520, 538, 538, 543, 543, 548, 571, 589, 603, 702]}, "(0, 0, ζ)": {"ζ = 0": [0, 0, 0, 169, 169, 191, 208, 208, 219, 219, 263, 263, 277, 286, 301, 301, 311, 313, 313, 315, 326, 326, 327, 332, 332, 345, 345, 359, 366, 366, 374, 374, 388, 406, 406, 425, 448, 448, 459, 477, 497, 508, 508, 590, 643, 646, 646, 704], "ζ = 1/4*": [55, 55, 85, 148, 148, 190, 213, 213, 225, 225, 256, 263, 263, 283, 298, 298, 309, 310, 310, 323, 323, 324, 327, 339, 339, 348, 348, 356, 364, 364, 374, 374, 395, 401, 401, 426, 451, 451, 460, 476, 496, 507, 507, 585, 646, 646, 652, 709], "ζ = 1/2": [103, 103, 110, 110, 146, 173, 216, 216, 231, 232, 232, 263, 263, 293, 293, 294, 300, 309, 309, 321, 321, 322, 332, 344, 344, 351, 351, 354, 362, 362, 374, 374, 396, 396, 402, 425, 455, 455, 461, 475, 495, 507, 507, 581, 646, 646, 659, 714]}}, "density_of_states": {"bin_width_cm-1": 40, "percent_of_modes": [0, 0, 1, 2, 6, 7, 12, 13, 14, 11, 9, 4, 5, 4, 5, 3, 1, 2]}, "mean_frequency_cm-1": 364, "mean_frequency_by_element_cm-1": {"Ca": 329, "Mg": 322, "Ni": 206, "O": 419}, "debye_temperature_of_the_mean_frequency_K": 698, "widest_gap_cm-1": 19, "branch_groups": [{"branches": 47, "range_cm-1": [0, 659], "kinetic_energy_percent": {"O": 49, "Mg": 38}}, {"branches": 1, "range_cm-1": [678, 716], "kinetic_energy_percent": {"O": 84}}], "zero_point_energy_meV_per_atom": 67.6, "vibrational_free_energy_meV_per_atom": {"50 K": 68, "100 K": 67, "200 K": 61, "298 K": 49, "600 K": -27, "1000 K": -182}, "vibrational_entropy_J_per_K_mol_atoms": {"50 K": 0.2, "100 K": 2.1, "200 K": 9.1, "298 K": 15.9, "600 K": 31.0, "1000 K": 43.2}, "isochoric_heat_capacity_J_per_K_mol_atoms": {"50 K": 0.8, "100 K": 5.6, "200 K": 14.8, "298 K": 19.2, "600 K": 23.3, "1000 K": 24.3}, "isochoric_specific_heat_at_298_K_J_per_g_K": 0.825, "mean_on_site_force_constant_N_per_m": {"Ca": 300, "Mg": 164, "Ni": 164, "O": 181}, "rms_displacement_along_one_axis_at_298_K_Å": {"Ca": 0.057, "Mg": 0.068, "Ni": 0.063, "O": 0.068}, "rms_displacement_along_one_axis_at_0_K_Å": {"Ca": 0.039, "Mg": 0.049, "Ni": 0.039, "O": 0.053}, "rms_displacement_by_axis_at_298_K_Å": {"Ca": {"c": 0.061, "perpendicular to c": 0.055}, "Mg": {"c": 0.065, "perpendicular to c": 0.07}, "Ni": {"c": 0.064, "perpendicular to c": 0.063}, "O": {"c": 0.068, "perpendicular to c": 0.069}}}, "structure": {"cell": {"a": 4.313, "c": 8.536}, "sites": [["Ca", "1a", 0, 0, 0], ["Mg", "1b", 0, 0, 0.5], ["Mg", "1d", 0.5, 0.5, 0.5], ["Mg", "4i", 0, 0.5, 0.2549], ["Ni", "1c", 0.5, 0.5, 0], ["O", "2e", 0, 0.5, 0.5], ["O", "2f", 0, 0.5, 0], ["O", "2g", 0, 0, 0.2647], ["O", "2h", 0.5, 0.5, 0.2506]], "relaxed_in": "r²SCAN+U (U = 2.4 eV on Ni)", "starting_structure": "a calculated one from the Materials Project"}, "ground_state": {"method": "r²SCAN+U", "program": "dft", "energy_above_hull_meV_per_atom": 78, "magnetic_order": "antiferromagnetic"}, "notes_on_the_results": {"notes": ["The zone's boundary is listed only where a wave doubles the cell. The softest mode there has 37% of its kinetic energy on Ni, 23% on O, 23% on Ca and 17% on Mg, and moves the atoms mostly perpendicular to c.", "The forces are those of its calculated antiferromagnetic order at 0 K."]}, "run_times": {"this_property": ["r²SCAN+U single point (32 atoms, 32 k-points, spin-polarised): 40 s on 4 vCPUs (Intel Xeon).", "r²SCAN+U single point, 48 runs (spin-polarised): from 9 s (32 atoms, 32 k-points) to 2.7 min (64 atoms, 16 k-points) on 16 vCPUs, summing to 22 min.", "PBEsol+U single point (32 atoms, 32 k-points, spin-polarised): 13 s on 4 vCPUs (AMD EPYC).", "PBEsol+U single point (32 atoms, 147 k-points, spin-polarised): 8 s on 16 vCPUs (AMD EPYC).", "PBEsol+U relaxation (32 atoms, 32 k-points, spin-polarised, 5 steps): 10 s on 16 vCPUs (AMD EPYC).", "PBEsol+U single point with band energies, 2 runs (32 atoms, 147 k-points, spin-polarised): 10 s (bands at 14 k-points) and 15 s (bands at 40 k-points) on 16 vCPUs (AMD EPYC).", "PBEsol+U DFPT permittivity and Born charges with their ground state (32 atoms, 32 k-points, further k-points of its own for the field's response, spin-polarised): 46 s on 16 vCPUs (Intel Xeon).", "phonopy, phonon spectrum and thermal properties from given force constants (16 atoms): 3 s on 4 vCPUs (AMD EPYC).", "phonopy, phonon density of states from given force constants (16 atoms): 2 s on 4 vCPUs (AMD EPYC).", "phonopy, phonon dispersion from given force constants (16 atoms): 1 s on 4 vCPUs (AMD EPYC).", "Together these used 6.5 vCPU-hours."]}}